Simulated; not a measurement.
{"material": "Mo(110) on BaF₂(110) (fluorite structure)", "family": "metal films on oxides and halides", "design": {"metal": "Mo(110)", "substrate": "BaF2(110)"}, "interface": "Mo(110) on BaF₂(110) (fluorite structure)", "metal_structure": "bcc", "model": "A clean film on a clean face, at 0 K. It is strained to a common cell with at least six of its atoms to a layer, and never to a smaller one or a multiple of that, even where the two lattices match, so it usually meets the face at many different sites. The work of adhesion is the work to part them, or twice the metal's surface energy if that is less. The contact angle follows from it by the Young–Dupré equation.", "method": "r²SCAN+rVV10 with PAW at 450 eV, in the DFT code. The learned potential PET-MAD searched for the face's reconstruction and the film's placing, and DFT relaxed the lowest that it found, with the ceramic's lower half held and the film's outer layers rigid. There is no dipole correction. Each material's crystal and surface energy, and an insulator's band edges, were calculated once beforehand, and aren't among this design's timed runs.", "check_against_measurements": {"summary": "The work of adhesion was compared with published wetting, mostly read at second hand (Harding 1970, Ogino 1973, Li 1992, Gladkikh 2015, and others). Nearly all is of liquid drops, whose works were divided by 0.78, the median ratio of the liquids' measured tensions to the calculated surface energies. On 46 pairs, changes were 0.73 J/m² off, against 0.84 for predicting none, but changes of substrate alone were no better than predicting none, and Fe, Co and Ni on silica came out about 1 J/m² too low. So the least change is supported only for a change of metal. A single contact angle, fitted to all pairs, does better, at 0.60. Pairs that reacted in the laboratory were left out, though some are allowed here, such as Ti on MgO. The angle was not scored, and the height and the barrier are unchecked. Three pairs that were found later, on Y₂O₃ and BaTiO₃, were missed by 0.4 to 0.6 J/m², and leave those figures nearly as they are. Only 16 of the listed crystals were compared, so the rest are unchecked, as are films of Sb, Bi and compounds.", "properties": {"work of adhesion": {"bar": "missed, with an error in a change of 0.73 J/m² where at most 0.45 was allowed, and 73% of signs right where 80% were needed", "least_change_taken_as_resolved": "0.8 J/m²"}}, "failed": {"a work of adhesion's change between two substrates": "an error in a change of 0.68 J/m², against a bar of 0.45 and 0.60 for predicting no change"}}, "work_of_adhesion_J_per_m2": 0.57, "work_to_part_J_per_m2": 0.57, "work_to_part_before_sides_relax_J_per_m2": 1.12, "work_to_part_by_PET_MAD_J_per_m2": 0.21, "given_back_as_sides_relax_J_per_m2": {"film": 0.2, "ceramic": 0.35}, "contact_angle_degrees": 146, "metal_surface_energy_J_per_m2": 3.37, "ceramic_surface_energy_mean_of_both_faces_J_per_m2": 0.6, "first_layer_above_highest_ceramic_atom_angstrom": 2.33, "first_layer_to_nearest_ceramic_atom": {"Mo–F": {"least_angstrom": 2.11, "mean_angstrom": 3.23, "film_atoms": 12, "film_atoms_near_the_least": 3, "near_means_within_angstrom": 0.35}, "Mo–Ba": {"least_angstrom": 3.27, "mean_angstrom": 3.84, "film_atoms": 12, "film_atoms_near_the_least": 3, "near_means_within_angstrom": 0.35}}, "in_the_top_angstrom_of_a_cell_of_the_bare_face": "2 F and 1 Ba", "area_angstrom2": 80.5, "film_principal_strains": [-0.02, -0.02], "angle_as_laid_between_film_shortest_in_plane_bond_and_face_shortest_repeat_degrees": 35.3, "k_mesh": [4, 3, 1], "electron_barrier_with_HSE06_edges_eV": 2.7, "ceramic_HSE06_gap_on_its_mesh_eV": 8.87, "barrier_range_over_the_middle_atoms_eV": 0.57, "barrier_definition": "The bulk's HSE06 conduction edge, lined up on the electrostatic potential at the slab's middle atoms, less the slab's r²SCAN+rVV10 Fermi level. The range is the span of those atoms' line-ups. That span is between single sites of a thin, relaxed slab, and isn't the mean's error. In 173 test designs the innermost atoms alone moved the mean by at most about 0.25 eV.", "bulk_HSE06_and_r2SCAN_edges_seconds_on_16_CPUs": 5, "structure_relaxed_by_PET_MAD": {"cell_angstrom": [[4.357, 6.162, 0.0], [-8.714, 6.162, 0.0], [0.0, 0.0, 27.468]], "elements": ["F", "F", "F", "Ba", "Ba", "Ba", "F", "F", "F", "F", "F", "F", "Ba", "Ba", "Ba", "F", "F", "F", "F", "F", "F", "Ba", "Ba", "Ba", "F", "F", "F", "F", "F", "F", "Ba", "Ba", "Ba", "F", "F", "F", "Mo", "Mo", "Mo", "Mo", "Mo", "Mo", "Mo", "Mo", "Mo", "Mo", "Mo", "Mo", "Mo", "Mo", "Mo", "Mo", "Mo", "Mo", "Mo", "Mo", "Mo", "Mo", "Mo", "Mo", "Mo", "Mo", "Mo", "Mo", "Mo", "Mo", "Mo", "Mo", "Mo", "Mo", "Mo", "Mo", "Mo", "Mo", "Mo", "Mo", "Mo", "Mo", "Mo", "Mo", "Mo", "Mo", "Mo", "Mo"], "positions_angstrom": [[-2.178, 7.587, 5.513], [-6.535, 7.587, 5.513], [2.179, 7.587, 5.513], [-4.357, 6.162, 5.547], [4.356, 6.162, 5.547], [-0.001, 6.162, 5.547], [-6.533, 4.732, 5.5], [2.181, 4.732, 5.5], [-2.176, 4.732, 5.5], [-4.357, 10.783, 7.596], [-0.0, 4.621, 7.596], [-4.357, 4.621, 7.596], [-2.178, 9.242, 7.596], [2.178, 3.081, 7.596], [-2.178, 3.081, 7.596], [-4.357, 7.702, 7.596], [-0.0, 1.54, 7.596], [-0.0, 7.702, 7.596], [-2.21, 7.667, 9.978], [-6.44, 7.726, 9.882], [-2.256, 1.546, 9.844], [-4.384, 6.095, 9.783], [0.009, 0.071, 9.79], [0.003, 6.135, 9.772], [-6.652, 4.593, 9.903], [2.262, 4.658, 9.864], [-2.171, 4.654, 9.744], [-4.191, 10.632, 12.839], [-0.035, 4.635, 11.826], [-4.379, 4.413, 11.705], [-2.125, 9.202, 12.061], [2.062, 3.158, 11.99], [-2.12, 3.149, 11.92], [-4.558, 7.9, 12.858], [0.012, 1.668, 11.762], [0.157, 7.721, 12.79], [-0.421, 14.169, 14.981], [-1.176, 11.627, 15.323], [2.463, 15.189, 15.402], [-2.614, 15.71, 15.381], [-3.329, 13.114, 15.302], [0.261, 16.764, 14.967], [-4.802, 17.306, 15.236], [-5.529, 14.679, 15.341], [-1.912, 18.3, 15.3], [1.779, 12.635, 15.308], [-7.682, 16.209, 15.337], [-4.089, 19.857, 14.863], [0.982, 14.719, 17.439], [0.266, 12.161, 17.444], [-0.424, 9.512, 17.465], [-1.148, 16.208, 17.432], [-1.888, 13.664, 17.482], [-2.626, 11.093, 17.479], [-3.365, 17.821, 17.436], [-4.077, 15.212, 17.474], [-4.775, 12.592, 17.448], [-5.51, 19.3, 17.462], [-6.25, 16.75, 17.493], [-6.981, 14.164, 17.473], [-0.443, 14.176, 19.745], [-1.169, 11.609, 19.745], [2.462, 15.203, 19.745], [-2.621, 15.716, 19.745], [-3.348, 13.149, 19.745], [0.283, 16.743, 19.745], [-4.8, 17.257, 19.745], [-5.526, 14.69, 19.745], [-1.895, 18.284, 19.745], [1.735, 12.636, 19.745], [-7.704, 16.23, 19.745], [-4.074, 19.824, 19.745], [1.009, 14.689, 21.968], [0.283, 12.122, 21.968], [-0.443, 9.555, 21.968], [-1.169, 16.23, 21.968], [-1.895, 13.662, 21.968], [-2.621, 11.095, 21.968], [-3.348, 17.77, 21.968], [-4.074, 15.203, 21.968], [-4.8, 12.636, 21.968], [-5.526, 19.311, 21.968], [-6.252, 16.743, 21.968], [-6.978, 14.176, 21.968]]}, "structure_relaxed_by_DFT": {"cell_angstrom": [[4.357, 6.162, 0.0], [-8.714, 6.162, 0.0], [0.0, 0.0, 27.468]], "elements": ["F", "F", "F", "Ba", "Ba", "Ba", "F", "F", "F", "F", "F", "F", "Ba", "Ba", "Ba", "F", "F", "F", "F", "F", "F", "Ba", "Ba", "Ba", "F", "F", "F", "F", "F", "F", "Ba", "Ba", "Ba", "F", "F", "F", "Mo", "Mo", "Mo", "Mo", "Mo", "Mo", "Mo", "Mo", "Mo", "Mo", "Mo", "Mo", "Mo", "Mo", "Mo", "Mo", "Mo", "Mo", "Mo", "Mo", "Mo", "Mo", "Mo", "Mo", "Mo", "Mo", "Mo", "Mo", "Mo", "Mo", "Mo", "Mo", "Mo", "Mo", "Mo", "Mo", "Mo", "Mo", "Mo", "Mo", "Mo", "Mo", "Mo", "Mo", "Mo", "Mo", "Mo", "Mo"], "positions_angstrom": [[-2.178, 7.587, 5.513], [-6.535, 7.587, 5.513], [2.179, 7.587, 5.513], [-4.357, 6.162, 5.547], [4.356, 6.162, 5.547], [-0.001, 6.162, 5.547], [-6.533, 4.732, 5.5], [2.181, 4.732, 5.5], [-2.176, 4.732, 5.5], [-4.357, 10.783, 7.596], [0.0, 4.621, 7.596], [-4.357, 4.621, 7.596], [-2.178, 9.242, 7.596], [2.178, 3.081, 7.596], [-2.178, 3.081, 7.596], [-4.357, 7.702, 7.596], [0.0, 1.54, 7.596], [0.0, 7.702, 7.596], [-2.217, 7.659, 9.908], [-6.415, 7.715, 9.826], [-2.226, 1.528, 9.782], [-4.374, 6.085, 9.791], [0.022, 0.053, 9.789], [0.014, 6.16, 9.798], [-6.672, 4.587, 9.854], [2.269, 4.661, 9.811], [-2.14, 4.68, 9.701], [-4.199, 10.625, 12.749], [-0.008, 4.604, 11.758], [-4.362, 4.187, 11.44], [-2.132, 9.168, 12.008], [2.091, 3.159, 11.943], [-2.081, 3.114, 11.869], [-4.545, 7.88, 12.782], [0.053, 1.678, 11.679], [0.16, 7.667, 12.67], [-0.436, 14.173, 14.948], [-1.17, 11.607, 15.182], [2.483, 15.193, 15.263], [-2.63, 15.724, 15.244], [-3.357, 13.144, 15.164], [0.26, 16.779, 14.904], [-4.822, 17.301, 15.143], [-5.519, 14.684, 15.209], [-1.93, 18.306, 15.175], [1.741, 12.626, 15.172], [-7.707, 16.224, 15.21], [-4.085, 19.828, 14.775], [0.973, 14.714, 17.312], [0.262, 12.151, 17.336], [-0.436, 9.531, 17.354], [-1.161, 16.218, 17.32], [-1.905, 13.659, 17.334], [-2.632, 11.107, 17.336], [-3.372, 17.809, 17.332], [-4.09, 15.211, 17.363], [-4.795, 12.611, 17.327], [-5.529, 19.306, 17.343], [-6.261, 16.753, 17.34], [-6.994, 14.174, 17.346], [-0.452, 14.18, 19.598], [-1.178, 11.613, 19.598], [2.453, 15.208, 19.598], [-2.63, 15.721, 19.598], [-3.356, 13.154, 19.598], [0.274, 16.748, 19.598], [-4.809, 17.261, 19.598], [-5.535, 14.694, 19.598], [-1.904, 18.288, 19.598], [1.727, 12.64, 19.598], [-7.713, 16.234, 19.598], [-4.082, 19.829, 19.598], [1.0, 14.694, 21.821], [0.274, 12.127, 21.821], [-0.452, 9.559, 21.821], [-1.178, 16.234, 21.821], [-1.904, 13.667, 21.821], [-2.63, 11.1, 21.821], [-3.356, 17.775, 21.821], [-4.082, 15.207, 21.821], [-4.809, 12.64, 21.821], [-5.535, 19.315, 21.821], [-6.261, 16.748, 21.821], [-6.987, 14.18, 21.821]]}, "notes_on_the_results": {"warnings": ["The ceramic's top, from which the height is taken, is at its highest F, and 0.88 Å above the bare face's. Of the atoms in its outer 1 Å, 3 of 6 F have risen by 0.76 to 0.88 Å, 2 of 3 Ba have risen by 0.10 to 0.17 Å and 3 of 6 F have sunk by 0.15 to 0.46 Å. The rest have kept their heights within 0.1 Å."]}, "run_times": ["search of a film's placings with PET-MAD (84 atoms): 44 s on 16 vCPUs (AMD EPYC).", "r²SCAN+rVV10 relaxation of a slab, 5 runs (36 to 84 atoms): 35 to 488 s each on 16 vCPUs (AMD EPYC, Intel Xeon).", "r²SCAN+rVV10 levels of a slab (84 atoms): 149 s on 16 vCPUs (Intel Xeon)."]}